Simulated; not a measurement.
{"formula": "ZnGa2O4", "space_group": "Fd-3m", "property": "lattice thermal conductivity", "of": {"temperature_K": 600}, "method": {"name": "the phonons' Boltzmann equation with three-phonon, four-phonon and isotope scattering, and wave-like tunnelling between branches, on forces from r²SCAN", "program": "The DFT code, phono3py 4.13 and FourPhonon 1.3, with our own scripts for the force constants", "known_error": "In our test of r²SCAN near 300 K on 44 crystals that are bonded in three dimensions, it lay typically 13% above single crystals' measured values and 50% above polycrystals', and one in ten was off by a factor of 2."}, "notes": ["The crystal is taken as perfectly ordered, and any mixing of its elements on one kind of site, as in a solid solution, would usually lower the conductivity, and greatly if their masses differ widely.", "The conductivity is a mean over directions, for the perfect lattice as it is at 0 K, whether or not that survives to this temperature.", "The force constants were fitted to the forces in 44 randomly displaced supercells, with Born charges found by perturbation theory with r²SCAN.", "The strongest bonds set the cubic forces' share, which says little of a loosely held atom.", "The carriers' medians are weighted by the heat that each mode carries, and that of the free path needn't be the product of the other two. These medians follow whichever modes still carry the heat, so more scattering can raise them.", "Branches are counted from the lowest at each wavevector.", "The phonons' mesh has 729 wavevectors, and a listed mode's share of the heat is that of all its equivalent wavevectors together. The modes nearest Γ also stand for the longer waves that the mesh misses, so their shares, and those of the lowest frequencies, depend on the mesh.", "Tunnelling between branches is in the conductivity, and is left out of the shares of the heat and of the medians. Tunnelling isn't calculated again for any figure in grains, with one isotope or without four-phonon scattering.", "The grains' walls are taken to scatter every phonon.", "Wavevectors q are in the reciprocal axes of the conventional cell.", "The remaining notes are on the crystal's structure and ground state.", "The gap in r²SCAN is typically 20 to 30% too narrow, by our tests."], "caution": "The crystal's structure or ground state is in some doubt; see the notes after the results.", "structure": {"origin_choice": 2, "cell": {"a": 8.328}, "sites": [["Zn", "8a", 0.125, 0.125, 0.125], ["Ga", "16d", 0.5, 0.5, 0.5], ["O", "32e", 0.2616, 0.2616, 0.2616]], "relaxed_in": "r²SCAN", "starting_structure": "a calculated one from the Materials Project"}, "values": {"conductivity_W_per_m_K": 10, "isotopically_pure_conductivity_W_per_m_K": 11, "conductivity_in_100_nm_grains_W_per_m_K": 6.0, "lattice_thermal_diffusivity_mm2_per_s": 2.8, "isochoric_heat_capacity_MJ_per_m3_K": 3.71, "heat_carriers": {"median_free_path_nm": 75, "median_speed_km_per_s": 3.7, "median_lifetime_ps": 18, "percent_of_heat_capacity_that_carries_half_the_heat": 0.4}, "frequency_below_which_heat_is_carried_cm-1": {"50%": 59, "90%": 188}, "percent_of_heat_by_frequency_cm-1": {"0 to 50": 21, "50 to 100": 53, "100 to 150": 15, "150 to 200": 3, "200 to 250": 3, "250 to 300": 2, "over 300": 4}, "percent_of_heat_by_branch": {"1": 27, "2": 32, "3": 28, "4": 0, "5": 1, "6": 1, "7 to 42": 11}, "modes_that_carry_the_most_heat": [{"branch": 3, "at": "q = (1/9, 1/9, 1/9)", "equivalent_wavevectors": 8, "frequency_cm-1": 58, "speed_km_per_s": 7.4, "lifetime_ps": 39, "percent_of_heat": 12.7}, {"branch": 1, "at": "q = (1/9, 1/9, 1/9)", "equivalent_wavevectors": 8, "frequency_cm-1": 27, "speed_km_per_s": 3.4, "lifetime_ps": 76, "percent_of_heat": 5.2}, {"branch": 2, "at": "q = (1/9, 1/9, 1/9)", "equivalent_wavevectors": 8, "frequency_cm-1": 27, "speed_km_per_s": 3.4, "lifetime_ps": 76, "percent_of_heat": 5.2}, {"branch": 3, "at": "q = (2/9, 0, 0)", "equivalent_wavevectors": 6, "frequency_cm-1": 59, "speed_km_per_s": 6.5, "lifetime_ps": 26, "percent_of_heat": 4.6}, {"branch": 2, "at": "q = (2/9, 0, 0)", "equivalent_wavevectors": 6, "frequency_cm-1": 38, "speed_km_per_s": 4.2, "lifetime_ps": 60, "percent_of_heat": 4.3}, {"branch": 1, "at": "q = (2/9, 0, 0)", "equivalent_wavevectors": 6, "frequency_cm-1": 38, "speed_km_per_s": 4.2, "lifetime_ps": 60, "percent_of_heat": 4.3}, {"branch": 1, "at": "q = (1/3, 1/9, 1/9)", "equivalent_wavevectors": 24, "frequency_cm-1": 54, "speed_km_per_s": 4.0, "lifetime_ps": 20, "percent_of_heat": 4.0}, {"branch": 2, "at": "q = (2/9, 2/9, 0)", "equivalent_wavevectors": 12, "frequency_cm-1": 54, "speed_km_per_s": 4.2, "lifetime_ps": 31, "percent_of_heat": 3.8}], "heat_capacity_weighted_anharmonic_linewidth_percent_of_frequency": 3.6, "cubic_forces_at_classical_thermal_displacements_percent_of_harmonic": 20, "four_phonon_percent_of_heat_carrying_phonons_scattering": 9, "tunnelling_percent_of_conductivity": 7}, "measured": ["The measured thermal conductivity of the lattice is 22.1 W/(m K), at room temperature, by the laser flash technique, on a single crystal (Galazka et al., APL Materials, 2019).", "Defects scatter too, so a real sample's value tends to lie below a perfect crystal's."], "ground_state": {"method": "r²SCAN", "program": "dft", "energy_above_hull_meV_per_atom": 0, "magnetic_order": "none"}, "notes_on_the_results": {"notes": ["The conductivity would be 9% higher without four-phonon scattering, and unchanged in the relaxation-time approximation.", "Our own correction for the longest sound waves, which phono3py's mesh samples poorly, gives 16% of the conductivity.", "A separate calculation of its harmonic spectrum, by frozen waves, found no imaginary mode at its own wavevectors.", "The remaining notes are on the crystal's structure and ground state.", "Learned potentials relaxed some other structures of this formula and put them higher, and DFT didn't calculate them, so one may still be lower."]}, "run_times": {"this_property": ["Drawing of randomly displaced supercells: 1 s on 4 vCPUs (Intel Xeon).", "r²SCAN single point, 31 runs: from 8 s (56 atoms, 9 k-points) to 63 s (70 atoms, 9 k-points) on 16 vCPUs, summing to 10 min.", "r²SCAN single point, 15 runs: from 13 s (42 atoms, 9 k-points) to 1.9 min (70 atoms, 12 k-points) on 4 vCPUs, summing to 11 min.", "r²SCAN single point, 2 runs: 2 s (56 atoms, 9 k-points) and 3 s (70 atoms, 2×2×2 k-mesh) on one H100 GPU.", "r²SCAN DFPT permittivity and Born charges with their ground state (14 atoms, 4×4×4 k-mesh, 6×6×6 k-mesh for the field's response in a reduced basis): 2.1 min on 4 vCPUs (Intel Xeon).", "phono3py and FourPhonon, phonon Boltzmann transport with three-phonon scattering and randomly sampled four-phonon processes, after a fit of force constants to given forces (14 atoms, 729 three-phonon q-points): 79 s on 16 vCPUs (AMD EPYC).", "Together these used 3.9 vCPU-hours and 5 s of an H100."]}}